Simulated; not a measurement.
{"formula": "Al2CS", "space_group": "I-42d", "property": "Seebeck coefficient against doping and temperature", "of": {"carriers": "holes"}, "method": {"name": "Boltzmann equation at a constant relaxation time, on HSE06's bands with spin–orbit coupling, as our own script fitted them to its levels and r²SCAN's", "program": "The DFT code and BoltzTraP2 26.3.1"}, "notes": ["BoltzTraP2 interpolated the bands from 303 k-points that symmetry leaves distinct, and misses further points near the edges by about 1 meV.", "Each mass is that of one parabolic band with as many holes and the same conductivity or Seebeck coefficient.", "The values without an axis are for grains of all orientations side by side.", "While one sign of carrier conducts, the coefficient depends on how the relaxation time changes with energy, and not on its length. The second set of values has scattering in proportion to the density of states, which in doped crystals missed measurements by more, nearly always falling short, and sometimes had the wrong sign.", "Doping only moves the Fermi level in the static crystal's bands, which is crude at 10²¹ per cm³. Phonon drag and polarons are left out, and whether the crystal can be so doped or so heated isn't calculated.", "The remaining notes are on the crystal's structure and ground state.", "The gap in r²SCAN is typically 20 to 30% too narrow, by our tests."], "caution": "Some of these results are doubtful; see the notes after them.", "values": {"net_doping_per_cm3": [1e+18, 1e+19, 1e+20, 1e+21], "seebeck_coefficient_microvolt_per_K": {"300 K": [617, 420, 230, 95], "600 K": [729, 531, 336, 163], "900 K": [789, 591, 394, 207]}, "seebeck_coefficient_with_scattering_by_density_of_states_microvolt_per_K": {"300 K": [533, 338, 161, 48], "600 K": [648, 451, 258, 104], "900 K": [716, 518, 322, 147]}, "seebeck_coefficient_by_axis_microvolt_per_K": {"a": {"300 K": [617, 420, 230, 91], "600 K": [724, 526, 331, 156], "900 K": [782, 584, 387, 200]}, "c": {"300 K": [616, 418, 231, 107], "600 K": [742, 544, 350, 178], "900 K": [806, 608, 411, 223]}}, "conductivity_over_relaxation_time_1e18_per_ohm_m_s": {"300 K": [0.034, 0.34, 3.3, 29], "600 K": [0.03, 0.3, 3.0, 28], "900 K": [0.028, 0.28, 2.8, 27]}, "conductivity_over_relaxation_time_by_axis_1e18_per_ohm_m_s": {"a": {"300 K": [0.037, 0.37, 3.7, 32], "600 K": [0.033, 0.33, 3.3, 30], "900 K": [0.03, 0.3, 3.0, 28]}, "c": {"300 K": [0.027, 0.26, 2.6, 24], "600 K": [0.025, 0.25, 2.5, 25], "900 K": [0.025, 0.25, 2.5, 25]}}, "fermi_level_below_the_valence_band_top_eV": {"300 K": [-0.11, -0.05, 0.02, 0.13], "600 K": [-0.29, -0.17, -0.05, 0.1], "900 K": [-0.5, -0.32, -0.14, 0.07]}, "conductivity_mass_in_electron_masses": {"300 K": [0.83, 0.84, 0.85, 0.96], "600 K": [0.93, 0.93, 0.93, 0.99], "900 K": [1.0, 1.0, 1.0, 1.0]}, "seebeck_mass_in_electron_masses": {"300 K": [2.6, 2.6, 2.7, 3.4], "600 K": [3.1, 3.1, 3.1, 3.4], "900 K": [3.3, 3.3, 3.3, 3.4]}, "highest_power_factor_over_relaxation_time_1e10_W_per_m_K2_s": {"300 K": 27, "600 K": 75, "900 K": 120}, "doping_at_that_power_factor_per_cm3": {"300 K": 1e+21, "600 K": 1e+21, "900 K": 1e+21}, "seebeck_coefficient_at_that_power_factor_microvolt_per_K": {"300 K": 95, "600 K": 163, "900 K": 207}, "with_a_coefficient_of_at_least_100_microvolt_per_K": {"highest_power_factor_over_relaxation_time_1e10_W_per_m_K2_s": {"300 K": 26}, "doping_at_that_power_factor_per_cm3": {"300 K": 9e+20}, "seebeck_coefficient_at_that_power_factor_microvolt_per_K": {"300 K": 102}}, "gap_of_these_bands_eV": 2.51}, "structure": {"cell": {"a": 5.015, "c": 9.68}, "sites": [["Al", "8d", 0.1762, 0.25, 0.125], ["C", "4a", 0, 0, 0], ["S", "4b", 0, 0, 0.5]], "relaxed_in": "r²SCAN", "starting_structure": "a calculated one from the Open Quantum Materials Database"}, "ground_state": {"method": "r²SCAN", "program": "dft", "energy_above_hull_meV_per_atom": 0, "magnetic_order": "none"}, "notes_on_the_results": {"notes": ["The bands are r²SCAN's, corrected by a fit to HSE06's own levels at 60 k-points. Near the edges the fit misses a point that is left out of it by about 1 meV, on average.", "The bands have a gap of 2.51 eV, against a gap of 2.06 eV in r²SCAN with spin–orbit coupling.", "Within 0.3 eV of their top, the valence bands have maxima at Γ (one valley), at Γ (one valley, 0.03 eV lower) and at Γ (one valley, 0.23 eV lower).", "The highest power factor is sought among the dopings of 10¹⁷ to 10²¹ per cm³ that give the coefficient the carriers' own sign, and leave the Fermi level within 0.5 eV of the gap. At 300, 600 and 900 K it is still rising at one of those limits. At 300 K its coefficient is under 100 μV/K in size, so the carriers' own conduction of heat would leave a poor thermoelectric."], "on_the_method": {"known_error": "In our only tests with gaps over 1 eV in r²SCAN, on three oxides and TiCoSb, whose gaps reach 2.2 eV, it fell short of all 14 measured coefficients, typically by a third."}}, "run_times": {"this_property": ["r²SCAN+SOC single point with band energies, 3 runs (8 atoms, 75 k-points): from 8 s (bands at 48 k-points) to 15 s (bands at 159 k-points) on 16 vCPUs (AMD EPYC), summing to 37 s.", "r²SCAN+SOC single point with band energies (8 atoms, 75 k-points, bands at 12 k-points): 12 s on 4 vCPUs (AMD EPYC).", "Gaussian-process model of a hybrid's correction to the bands, 3 runs: 2 s each on 4 vCPUs (Intel Xeon), summing to 6 s.", "HSE06+SOC single point with band energies, 2 runs (8 atoms, 75 k-points, light settings): 61 s (bands at 20 k-points) and 86 s (bands at 28 k-points) on 16 vCPUs (AMD EPYC).", "BoltzTraP2, band interpolation and Boltzmann transport (8 atoms, 12 bands, 303 irreducible k-points): 9 s on 4 vCPUs (Intel Xeon).", "BoltzTraP2, band interpolation and search for valleys (8 atoms, 12 bands, 303 irreducible k-points): 4 s on 4 vCPUs (Intel Xeon).", "Together these used 51 vCPU-minutes."]}}